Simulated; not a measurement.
{"formula": "ZrMo2", "space_group": "Fd-3m", "property": "the elastic constants, and the bulk, shear and Young's moduli", "method": {"name": "small strains, starting from the crystal as relaxed in rVV10", "program": "VASP 6.6.1", "run_in": "rVV10", "as_run": ["VASP strained the relaxed crystal, in rVV10."], "in_general": "The cell is strained slightly along each independent direction, its atoms are relaxed, and the elastic constants are read from the stresses, in the ground state's own method and magnetic order. The moduli are Hill's means for a dense polycrystal at 0 K. They say how a perfect crystal gives at first, and nothing of when it yields or breaks. Our DFT code, VASP or ABINIT gives the forces and stresses, and our own scripts fit the constants to them. Outside our DFT code they also relax the atoms, and they correct VASP's stress for its cutoff."}, "notes": ["VASP strained the relaxed crystal, in rVV10."], "values": {"bulk_modulus_in_GPa": 187, "shear_modulus_in_GPa": 60, "Young's_modulus_in_GPa": 162}, "structure": {"origin_choice": 2, "cell": {"a": 7.663}, "sites": [["Zr", "8a", 0.125, 0.125, 0.125], ["Mo", "16d", 0.5, 0.5, 0.5]], "relaxed_in": "rVV10", "starting_structure": "a measured one from the Crystallography Open Database"}, "notes_on_the_results": {"notes": ["Elastic constants in GPa (atoms relaxed under strains of about 2%): C₁₁ = 256, C₁₂ = 152, C₄₄ = 65.6.", "A polycrystal, by Hill's mean: bulk modulus 187 GPa, shear modulus 59.6 GPa, Young's modulus 162 GPa, Poisson's ratio 0.36."]}, "run_times": {"this_calculation": ["The learned potential PET-OMat, finite-difference Hessian to precondition DFT's relaxation, 2 runs (6 atoms): 8 to 9 s each on 4 vCPUs (AMD EPYC).", "VASP, rVV10 relaxation in a fixed cell for the elastic constants, 2 runs (6 atoms, 13×13×13 k-mesh): 5.6 min (2 steps) and 12 min (3 steps) on 16 vCPUs (AMD EPYC).", "Together these used 4.6 vCPU-hours."]}}